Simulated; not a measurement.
{"formula": "Na2TlCl3", "space_group": "Pmc2_1", "property": "orbital make-up of the electronic states", "method": {"name": "r²SCAN+rVV10, with Löwdin's projections of the states", "program": "our DFT code", "known_error": "In our tests on 61 crystals, our DFT code and VASP agreed within 0.05 eV on a centre and 1 point on a share nine times in ten, but another choice of orbitals often changes a share by 10 to 60% of itself, and typically moves a centre by 0.1 eV, or by 0.3 for an early metal's d and 0.7 for a metal's p."}, "notes": ["Our DFT code projects the states on free atoms' orbitals, made orthogonal by Löwdin's method, and our own script averages over energy, so counts and shares are approximate.", "A shell's centre is the mean energy of the middle 80% of its filled states, over all its element's atoms, and its marks are the means around their 10% and 90% points. Its count includes its share of the bonds, so a formally empty shell has one too.", "Energies are from the valence-band top, and states are counted down to −17 eV. A shell may have gaps between its marks, so its centre is a mean and needn't be a level. Weight in a distant band can pull a mark far out, and the centre too.", "The shares of the highest filled and the lowest empty state are means over any states that are degenerate with them. Those within 0.3 eV can differ, since a flatter band nearby can outweigh that state.", "The rest of the states lies in shells that aren't named, such as most elements' outer s, or in no orbital, as between the atoms. Most metals' empty p shells aren't projected on, so their neighbours' counts and shares take in part of that weight.", "These states are calculated without spin–orbit coupling, which would split Tl 6p.", "The remaining notes are on the crystal's structure and ground state.", "Without spin–orbit coupling, the gap in r²SCAN+rVV10 of a halide of Tl or Pb is typically about 10% too narrow.", "With spin–orbit coupling a gap in r²SCAN+rVV10 is usually too narrow, so it needn't be nearer the real one than the gap without."], "values": {"filled_shells": {"Tl 6s": {"electrons_per_atom": 1.9, "centre_eV": -3.22, "lower_mark_eV": -4.7, "upper_mark_eV": -0.4}, "Tl 6p": {"electrons_per_atom": 0.8, "centre_eV": null, "lower_mark_eV": null, "upper_mark_eV": -1.6}, "Cl 3p": {"electrons_per_atom": 5.6, "centre_eV": -1.81, "lower_mark_eV": -2.8, "upper_mark_eV": -1.0}}, "shares_within_0.3_eV_of_the_valence_band_top_percent": {"Cl 3p": 66, "Tl 6s": 31, "Tl 6p": 1, "the rest": 1}, "shares_within_0.3_eV_of_the_conduction_band_bottom_percent": {"Tl 6p": 76, "Cl 3p": 10, "Tl 6s": 1, "the rest": 13}, "shares_of_the_highest_filled_state_percent": {"Cl 3p": 66, "Tl 6s": 31, "Tl 6p": 2, "the rest": 1}, "shares_of_the_lowest_empty_state_percent": {"Tl 6p": 78, "Cl 3p": 9, "the rest": 13}}, "structure": {"cell": {"a": 3.857, "b": 11.008, "c": 7.055}, "sites": [["Na", "2a", 0, 0.2154, 0], ["Na", "2b", 0.5, 0.4917, 0.4909], ["Tl", "2a", 0, 0.1433, 0.5034], ["Cl", "2a", 0, 0.3983, 0.7438], ["Cl", "2b", 0.5, 0.0701, 0.8408], ["Cl", "2b", 0.5, 0.3042, 0.2331]], "relaxed_in": "r²SCAN+rVV10", "starting_structure": "a calculated one from the Alexandria database"}, "ground_state": {"method": "r²SCAN+rVV10", "program": "our DFT code", "energy_above_hull_meV_per_atom": 59, "magnetic_order": "none"}, "notes_on_the_results": {"notes": ["Part of Tl 6p lies far down, among the s bands, which pull its lower mark down to −14.0 eV, and can pull its centre too, which comes out at −4.39 eV, so neither is given as a value."]}, "run_times": {"this_property": ["Our DFT code, r²SCAN+rVV10 single point with density of states (12 atoms, 84 k-points, 560-point k-mesh for the density of states): 50 s on 16 vCPUs (Intel Xeon)."]}}